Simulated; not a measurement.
{"formula": "MgHf5Ir6", "space_group": "Immm", "property": "relaxed structure and formation energy", "method": {"name": "r²SCAN", "program": "dft", "known_error": "On alloys and other crystals with few anions or none in our tests, it missed measured formation enthalpies by 0.05 eV per atom and volumes by 1.5% on average. Its competing phases and elements may have used any of our builds. Put on one zero, their energies agreed within 0.13 meV per atom in nine of ten, but about one magnetic run in fifty ended in another state."}, "notes": ["A learned potential took the relaxation's first steps, and DFT finished it. No distortion of lower symmetry was looked for, except any that an order of spins or orbitals brings, so the crystal may be unstable against one.", "The values with spin–orbit coupling rest on a further run, with no atom moved. All the others leave it out.", "The hull is built from a list of measured and predicted phases of these elements, in the same method. Most of those were relaxed by a learned potential and then loosely by DFT, which in a few left the potential's cell as it was.", "In our tests the cohesive energies of 22 transition metals missed by 0.4 eV per atom on average, and a compound carries its elements' errors in proportion.", "The states at the Fermi level are averaged over about 0.1 eV.", "A label such as Hf1 counts that element's sites, in the structure's order.", "The formation energy is relative to hcp Mg, hcp Hf and fcc Ir.", "Our list of phases has no other structure of this formula, so none was compared."], "values": {"formation_energy_eV_per_atom": -0.947, "energy_above_hull_meV_per_atom": 58, "cohesive_energy_eV_per_atom": 7.3, "band_gap_eV": 0.0, "states_at_fermi_level_per_eV_per_atom": 0.49, "unenhanced_sommerfeld_coefficient_mJ_per_K2_per_mol_of_atoms": 1.16, "density_g_per_cm3": 16.88, "volume_Å3_per_atom": 16.97, "magnetic_order": "none", "formation_energy_with_spin_orbit_eV_per_atom": -0.945, "band_gap_with_spin_orbit_eV": 0.0, "states_at_fermi_level_with_spin_orbit_per_eV_per_atom": 0.48, "dimensions_of_bonding": 3, "is_polar": false, "nearest_neighbours_Å": {"Hf–Ir": 2.77, "Mg–Ir": 2.84}, "neighbours": {"Mg": "8 Ir at 2.84 Å and 4 Hf at 3.02 Å [cuboctahedron]", "Hf1": "8 Ir (4 at 2.79 and 4 at 2.82 Å) and 4 Hf at 3.11 Å", "Hf2": "8 Ir (2 at 2.79 and 6 at 2.81 Å) and 6 Hf (2 at 3.11, 2 at 3.14 and 2 at 3.56 Å)", "Hf3": "8 Ir (2 at 2.77, 4 at 2.83 and 2 at 2.87 Å), 2 Mg at 3.02 Å and 4 Hf (2 at 3.14 and 2 at 3.56 Å)", "Ir1": "6 Hf (2 at 2.77, 2 at 2.79 and 2 at 2.81 Å), 2 Mg at 2.84 Å and 4 Ir at 3.10 Å", "Ir2": "7 Hf at 2.79 to 2.87 Å, 1 Mg at 2.84 Å and 4 Ir (2 at 3.06 and 2 at 3.10 Å)"}, "lowest_mixture_of_other_formulas": [{"formula": "HfIr", "space_group": "Cmcm", "share_of_atoms": 0.667, "formation_energy_eV_per_atom": -1.053, "structure_is_by_analogy": true}, {"formula": "MgHfIr2", "space_group": "Fm-3m", "share_of_atoms": 0.333, "formation_energy_eV_per_atom": -0.908, "structure_is_from": "the Materials Project"}], "energy_above_that_mixture_meV_per_atom": 58}, "structure": {"cell": {"a": 4.365, "b": 7.118, "c": 13.107}, "sites": [["Mg", "2a", 0, 0, 0], ["Hf", "2d", 0.5, 0, 0.5], ["Hf", "4i", 0, 0, 0.3311], ["Hf", "4j", 0.5, 0, 0.1589], ["Ir", "4h", 0, 0.2443, 0.5], ["Ir", "8l", 0, 0.2522, 0.168]], "relaxed_in": "r²SCAN", "before_relaxation": {"source": "a calculated one from the Alexandria database", "space_group": "Immm", "cell": {"a": 4.395, "b": 7.124, "c": 13.201}, "sites": [["Mg", "2a", 0, 0, 0], ["Hf", "2d", 0.5, 0, 0.5], ["Hf", "4i", 0, 0, 0.3316], ["Hf", "4j", 0.5, 0, 0.1601], ["Ir", "4h", 0, 0.246, 0.5], ["Ir", "8l", 0, 0.2505, 0.1678]]}}, "notes_on_the_results": {"notes": ["No lower state came from starting with parallel spins."]}, "run_times": {"relaxation_and_ground_state": ["The learned potential PET-MAD, first guess at the structure, which DFT may not use (12 atoms): 9 s on 4 vCPUs (AMD EPYC).", "r²SCAN single point, 4 runs (12 atoms): from 18 s (160 k-points, light settings) to 52 s (160 k-points, spin-polarised, light settings) on 4 vCPUs (Intel Xeon), summing to 2.1 min.", "r²SCAN single point (12 atoms, 480 k-points): 23 s on 16 vCPUs (Intel Xeon).", "r²SCAN relaxation, 2 runs (12 atoms, 6 steps): 17 s (192 k-points) and 50 s (480 k-points) on 16 vCPUs (Intel Xeon).", "r²SCAN single point with band energies (12 atoms, 243 k-points, bands at 194 k-points): 27 s on 16 vCPUs (Intel Xeon).", "r²SCAN single point with density of states (12 atoms, 135 k-points, 1,080-point k-mesh for the density of states): 32 s on 16 vCPUs (Intel Xeon).", "r²SCAN+SOC single point with density of states (12 atoms, 135 k-points, 1,080-point k-mesh for the density of states): 1.9 min on 16 vCPUs (Intel Xeon).", "Together these used 79 vCPU-minutes."]}}